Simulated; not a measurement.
{"property": "core-level binding energies and their shifts (XPS)", "surface": "amorphous InGaZnO₄ with 6.9 OH per nm²", "species": "O3 (ozone), adsorbed whole. 1 of its O is bonded to 1 Ga of the surface; 1 of its O is bonded to 1 O of the surface. Within the slab 1 Ga–O bond opened.", "structure_from": "r²SCAN+rVV10 in our DFT code relaxed it, after a search with a learned potential. It's the lowest structure found in which the adsorbate stays whole, and its reactions, which may lead lower, weren't searched for. In that functional it lies at -0.85 eV from the clean slab and the free adsorbate.", "series": ["Core levels after adsorption of oxidants on amorphous InGaZnO₄ with 6.9 OH per nm², changing the oxidant", "Core levels after adsorption of O3 on hydroxylated amorphous oxides, changing the oxide"], "slab": "The slab was cut from a glass that the learned potential PET-MAD-S 1.6 quenched from the melt, and that r²SCAN+rVV10 relaxed to zero stress. Its lower part is held, and carries three split water molecules. That potential placed the water, and annealed the slab, and r²SCAN+rVV10 then chose among several forms. Here its cell has 58 O, 12 Zn, 12 In, 12 Ga and 14 H in all, on 1.16 nm², which makes 0.86 of the added species per nm². This is one patch of 1.2 nm² of one glass, whose sites differ from each other and from other patches'. The clean face is metastable, as a rearranged form of a slab of 105 atoms lies about 0.4 eV lower in r²SCAN+rVV10.", "definition": "A binding energy is the energy that takes one electron out of that atom's core shell, with the other electrons relaxed and the nuclei held, as in the main line of an X-ray photoelectron spectrum (XPS). It counts from the clean face's vacuum level, with the substrate's own lines held where they are on the clean face, as spectra are aligned in practice. A measured spectrum counts from the sample's Fermi level, and so lies several eV lower, so it's the distances between the lines here, the substrate's included, that compare with one. A shift is this line less the other, so that a positive one is a higher binding energy. Its initial-state part is the change in the depth of the shell's Kohn–Sham level without a hole, and its final-state part is the rest, which is negative where the hole is better screened. Satellites, multiplets and vibrations are left out.", "method": "Plane-wave PAW DFT in VASP 6.6.1, in r²SCAN, HSE06 and PBEsol, all on that one structure, with a cutoff of 450 eV, real-space projectors, Gaussian smearing of 0.05 eV, the Γ point, and the Coulomb kernel cut off across the vacuum. The PAW files are O, Zn, In_d, Ga_d and H. Each energy is the difference of two self-consistent total energies, with and without the hole (ΔSCF). The hole is spherical and has no spin, and the rest of the core is frozen. The runs have no spin. The electron leaves the slab. Our own classical correction turns the thin slab, with a hole in every cell, into a thick solid with one hole. It treats the hole as a charge in a layered dielectric (after Komsa and Pasquarello, Phys. Rev. Lett. 110, 095505, 2013), whose permittivity is the slab's own answer to a field in r²SCAN. With a hole the bands' fillings are held, with few or no empty bands, so VASP's warnings of too few bands and of their order are expected. The energy is minimised until a step gains under 3 meV, or for at most 16 steps (twice, if those still gain over 30), in PBEsol from the ground state's orbitals, and then in each other functional from the last one's. That aims at the state which grows out of the ground state, though where the hole pulls an empty level down, electrons can drift into it. Charges are Bader's, from critic2, and count the hole's own. They're only a rough guide to a shift, since a hole makes its atom's basin swell, and the border between two atoms of one element moves easily. So a species' gain of Bader electrons overstates what the hole draws from the slab, most of all where its atom is bonded to the surface. A bond here is a distance within about 0.4 Å of the sum of two covalent radii.", "scale": "The calculation gives only differences, so each functional is made to match one measured line of each element, which no shift depends on: O 1s at 539.9 eV in H2O gas (as given by Ozaki et al., 2016); Ga 2p3/2 at 1116.4 eV from the Fermi level in gallium (as given by the X-Ray Data Booklet), with HSE06 made to match r²SCAN on GaMe3 gas instead; In 3d5/2 at 443.9 eV from the Fermi level in indium (as given by the X-Ray Data Booklet), with HSE06 made to match r²SCAN on InMe3 gas instead; Zn 2p3/2 at 1021.8 eV from the Fermi level in zinc (as given by the X-Ray Data Booklet), with HSE06 made to match r²SCAN on ZnMe2 gas instead. ", "known_errors": "Our lab check was on OH, water and small molecules on oxides, half of them on TiO₂. r²SCAN missed 14 measured shifts between two lines of one element in one sample by 0.30 eV on average, or 11% of their mean size (HSE06 by 0.31 eV and PBEsol by 0.29 eV), and by 1.1 at most, and had the right sign in 14 of the 14 of 0.2 eV or more. It missed 4 distances between lines of unlike elements by 0.34 eV on average, or 0.16% (HSE06 by 0.26 eV and PBEsol by 0.53 eV), and by 0.5 at most. That met our own marks. It had no case like this one, with such a species on this sort of substrate, so these values' errors may be larger. The scale of Ga, In and Zn is set in a metallic crystal, and carries over to other materials less well. On such scales r²SCAN's binding energies of gases were off from measurements by -0.1 to +0.1 eV for Sn, -1.2 to -0.3 eV for Ti, -1.1 to -0.3 eV for Cr, +0.3 to +0.4 eV for Fe and +0.2 to +0.9 eV for Co (at most 0.3%), and no other element was tested. A distance between such a line and another element's has that error too, and shifts between like compounds should be surer. On the molecules by which we chose the PAW files, r²SCAN's shifts differed on average from those of all-electron PySCF, whose whole core relaxes, by 0.03 eV for O (2%; 8 molecules; 0.05 eV in the final-state part alone), 0.04 eV for Ga (2%; 4 molecules; 0.29 eV in the final-state part alone), 0.04 eV for In (2%; 3 molecules; 0.08 eV in the final-state part alone) and 0.14 eV for Zn (6%; 3 molecules; 0.29 eV in the final-state part alone). In tests on a few insulators and semiconductors, a line moved by 0.03 eV on average and 0.16 at most with the holes twice as far apart, at the same coverage (21 holes, in PBEsol); by 0.03 eV on average and 0.10 at most with a thicker slab (9 holes, in PBEsol); by 0.01 eV on average and 0.08 at most with a finer k-mesh (15 holes, in PBEsol); by 0.03 eV on average and 0.13 at most with a cutoff of 600 eV and exact projectors (9 holes, in r²SCAN). Between our thin slabs of one compound, the distance of the substrate's own lines from each other varies by up to about 0.4 eV (0.7 in SrTiO₃). No shift of a surface species from a free molecule was checked against measurements, and such a one also has the error of the face's vacuum level. The lines are for this coverage, and include the field of the species in the other cells. In three PBEsol tests outside metals, a quarter of the coverage moved a line by 0.14 to 0.37 eV, or 14 to 27% of the species' change to the vacuum level. A line also depends on its structure: bonds 0.02 Å shorter moved one molecule's Hf 4f by 0.22 eV.", "substrate": {"about": "Its own lines are of a hole on one atom near the clean slab's middle, which is only 5 Å under its outermost atoms, moved by their initial-state shifts to the mean of that element's atoms there.", "binding_energy_eV": {"In 3d5/2": {"r²SCAN": 448.97, "HSE06": 449.05, "PBEsol": 448.82}, "Ga 2p3/2": {"r²SCAN": 1121.72, "HSE06": 1121.84, "PBEsol": 1121.49}, "Zn 2p3/2": {"r²SCAN": 1025.85, "HSE06": 1025.97, "PBEsol": 1025.75}, "O 1s": {"r²SCAN": 534.55, "HSE06": 534.54, "PBEsol": 534.64}}, "standard_deviation_of_those_atoms'_levels_in_r²SCAN_eV": {"In": 0.35, "Ga": 0.36, "Zn": 0.21, "O": 0.43}, "electronic_permittivity_in_the_slab's_middle_in_r²SCAN": 4.0, "change_of_the_vacuum_level_from_the_clean_face's_in_r²SCAN_eV": 0.54}, "lines": [{"line": "O 1s", "atom": "O1", "which_is": "O in O3, bonded to O, and to Ga of the surface", "atoms_like_it_with_itself": 1, "bond_lengths_ang": {"O": [1.44], "surface Ga": [1.86]}, "height_over_the_clean_face's_outermost_heavy_atom_ang": 0.6, "binding_energy_eV": {"r²SCAN": 536.57, "HSE06": 536.74, "PBEsol": 536.57}, "shifts": [{"from": "the substrate's own line", "eV": {"r²SCAN": 2.03, "HSE06": 2.21, "PBEsol": 1.92}, "initial-state_part_in_r²SCAN_eV": 1.26, "final-state_part_in_r²SCAN_eV": 0.77}, {"from": "free O3's O bonded to O", "eV": {"r²SCAN": -5.18, "HSE06": -5.01, "PBEsol": -5.21}, "initial-state_part_in_r²SCAN_eV": -2.74, "final-state_part_in_r²SCAN_eV": -2.44}], "in_r²SCAN": {"bader_charge_without_and_with_the_hole_e": [-0.59, -0.33], "species'_gain_of_bader_electrons_with_the_hole": 0.41, "correction_for_the_hole's_images_already_included_eV": 2.85}}, {"line": "O 1s", "atom": "O2", "which_is": "O in O3, bonded to O, and to O of the surface", "atoms_like_it_with_itself": 1, "bond_lengths_ang": {"O": [1.37], "surface O": [1.49]}, "height_over_the_clean_face's_outermost_heavy_atom_ang": 0.8, "doubt": "Its energy was slow to settle, probably as electrons drifted into a level that the hole pulls down. So every functional's value may include some or all of that transfer, and a measured line may be split, or lie higher. ", "binding_energy_eV": {"r²SCAN": 539.14, "HSE06": 539.45, "PBEsol": 539.11}, "shifts": [{"from": "the substrate's own line", "eV": {"r²SCAN": 4.59, "HSE06": 4.92, "PBEsol": 4.47}, "initial-state_part_in_r²SCAN_eV": 4.05, "final-state_part_in_r²SCAN_eV": 0.54}, {"from": "free O3's O bonded to O", "eV": {"r²SCAN": -2.61, "HSE06": -2.3, "PBEsol": -2.66}, "initial-state_part_in_r²SCAN_eV": 0.05, "final-state_part_in_r²SCAN_eV": -2.66}], "in_r²SCAN": {"bader_charge_without_and_with_the_hole_e": [-0.05, 0.01], "species'_gain_of_bader_electrons_with_the_hole": 0.58, "correction_for_the_hole's_images_already_included_eV": 2.78}}, {"line": "O 1s", "atom": "O3", "which_is": "O in O3, bonded to 2 O", "atoms_like_it_with_itself": 1, "bond_lengths_ang": {"O": [1.37, 1.44]}, "height_over_the_clean_face's_outermost_heavy_atom_ang": 1.0, "doubt": "Its energy was slow to settle, probably as electrons drifted into a level that the hole pulls down. So every functional's value may include some or all of that transfer, and a measured line may be split, or lie higher. ", "binding_energy_eV": {"r²SCAN": 539.67, "HSE06": 539.8, "PBEsol": 539.7}, "shifts": [{"from": "the substrate's own line", "eV": {"r²SCAN": 5.12, "HSE06": 5.26, "PBEsol": 5.06}, "initial-state_part_in_r²SCAN_eV": 4.14, "final-state_part_in_r²SCAN_eV": 0.98}, {"from": "free O3's O bonded to 2 O", "eV": {"r²SCAN": -7.63, "HSE06": -7.72, "PBEsol": -7.55}, "initial-state_part_in_r²SCAN_eV": -4.88, "final-state_part_in_r²SCAN_eV": -2.75}], "in_r²SCAN": {"bader_charge_without_and_with_the_hole_e": [-0.06, 0.02], "species'_gain_of_bader_electrons_with_the_hole": 0.43, "correction_for_the_hole's_images_already_included_eV": 2.85}}, {"line": "O 1s", "atom": "O4", "which_is": "surface O bonded to Zn and Ga, and to O of the species", "atoms_like_it_with_itself": 1, "bond_lengths_ang": {"Zn": [1.93], "Ga": [1.98], "species O": [1.49]}, "height_over_the_clean_face's_outermost_heavy_atom_ang": -0.6, "doubt": "Its energy was slow to settle, probably as electrons drifted into a level that the hole pulls down. So every functional's value may include some or all of that transfer, and a measured line may be split, or lie higher. ", "binding_energy_eV": {"r²SCAN": 536.86, "HSE06": 537.07, "PBEsol": 536.86}, "shifts": [{"from": "the substrate's own line", "eV": {"r²SCAN": 2.31, "HSE06": 2.53, "PBEsol": 2.22}, "initial-state_part_in_r²SCAN_eV": 1.95, "final-state_part_in_r²SCAN_eV": 0.36}], "in_r²SCAN": {"bader_charge_without_and_with_the_hole_e": [-0.69, -0.45], "correction_for_the_hole's_images_already_included_eV": 2.78}}, {"line": "Ga 2p3/2", "atom": "Ga5", "which_is": "surface Ga bonded to 3 O, and to O of the species", "atoms_like_it_with_itself": 1, "bond_lengths_ang": {"O": [1.82, 1.85, 1.89], "species O": [1.86]}, "height_over_the_clean_face's_outermost_heavy_atom_ang": -1.3, "binding_energy_eV": {"r²SCAN": 1122.18, "HSE06": 1122.35, "PBEsol": 1121.94}, "shifts": [{"from": "the substrate's own line", "eV": {"r²SCAN": 0.46, "HSE06": 0.5, "PBEsol": 0.45}, "initial-state_part_in_r²SCAN_eV": 0.07, "final-state_part_in_r²SCAN_eV": 0.39}], "in_r²SCAN": {"bader_charge_without_and_with_the_hole_e": [1.88, 2.26], "correction_for_the_hole's_images_already_included_eV": 2.67}}], "agreement_of_the_functionals": {"shifts_whose_sign_they_agree_on": 8, "shifts_whose_sign_they_disagree_on": 0, "their_mean_span": "0.25 eV, or 7% of the shifts' mean size"}, "clean_face's_top_atoms'_binding_energies_in_r²SCAN_eV": ["O bonded to H, Ga and In, 2.7 Å deep: 535.99", "O bonded to H, Ga and In, 0.3 Å deep: 537.20", "Ga bonded to 4 O, 2.0 Å deep: 1121.90", "Ga bonded to 4 O, 2.5 Å deep: 1122.23", "O bonded to H and Ga, 0.0 Å deep: 536.09", "O bonded to H and Ga, 0.4 Å deep: 536.46", "O bonded to H and 2 Zn, 1.8 Å deep: 536.45", "O bonded to H, In and Zn, 0.5 Å deep: 535.83", "Ga bonded to 5 O, 1.8 Å deep: 1122.26"], "structure": {"about": "In Å, with z along the outward normal. The atoms with lines are numbered, and the rest of the species and the slab's nearest atoms follow.", "cell_ang": [[10.829, 0.0, 0.0], [0.318, 10.751, 0.0], [0.0, 0.0, 23.0]], "atoms": ["O1 0.00 0.00 0.00", "O2 2.29 0.30 0.22", "O3 1.06 0.90 0.37", "O4 2.80 0.60 -1.15", "Ga5 -0.22 -0.02 -1.85", "O -1.93 -0.59 -2.09", "O 0.26 1.62 -2.56", "O 1.09 -1.21 -2.51", "Zn 2.01 2.22 -1.83", "Ga 2.99 -0.91 -2.42", "H -2.22 -0.36 -2.98", "H 3.15 -1.99 -0.14", "H 4.52 1.07 -2.89", "O 4.00 0.40 -3.38", "O 3.67 -2.00 -0.95", "H 1.05 3.80 -0.10", "H -1.96 2.28 -0.49", "O -0.81 -0.45 -4.90", "Ga 0.42 -2.83 -3.12", "Ga -1.04 2.98 -2.51", "O 1.76 3.84 -0.75", "O 2.72 3.38 -3.25", "Ga -0.90 1.38 -5.05", "O -2.03 2.27 -3.91"]}, "run_times": ["the ground state of a slab in VASP, in PBEsol and then r²SCAN and then HSE06, with its answer to a field (108 atoms): 1,910 s on 16 vCPUs (AMD EPYC).", "a core hole of a slab in VASP, in PBEsol and then r²SCAN and then HSE06, 5 runs (108 atoms): 1,115 to 2,011 s each on 16 vCPUs (AMD EPYC, Intel Xeon)."]}